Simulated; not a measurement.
{"formula": "Cu2Al2TeSe3", "space_group": "C2", "property": "point defect", "of": {"defect": "F on Te's site"}, "method": {"name": "r²SCAN supercell at one k-point, searched from several starting structures in PBEsol, corrected for its size, and set against HSE06's band edges", "program": "VASP 6.6.1, with our DFT code for the band edges and the permittivity, and pydefect 0.10.1 for the correction", "known_error": "Twenty donors' levels were 0.15 eV from measured ones on average, but the seven deeper than 0.1 eV were 0.4 off and the worst 1.4; formation energies were 0.5 eV off for Schottky and Frenkel pairs, nearly all in halides, and a like calculation of neutral oxygen vacancies was 0.8 eV off."}, "notes": ["Charges from +1 to −1 were calculated, in a supercell of 48 atoms whose images lie 10.7 Å apart. There, at one mean-value k-point, away from Γ, VASP relaxed eleven defect structures with PBEsol, and then, with r²SCAN, the best at each charge that the defect held. A relaxation stops, often at its first step in the second functional, once it is predicted to gain under 4 meV more in the first or 8 meV in the second, and that gain is counted. One that runs out of steps may have up to 50 meV left. The size correction (after Kumagai and Oba) uses a static permittivity of 9.1 to 9.6 by axis.", "F₂ is taken as no richer than at 1000 K and 1 bar, and all else is at 0 K.", "Only the nearest neighbours are listed, so longer bonds may be left out.", "The remaining notes are on the crystal's structure and ground state.", "r²SCAN puts Cu's and Ag's filled d levels too high, so such a compound's gap is typically 0.6 to 1.1 eV too narrow, and can close."], "structure": {"cell": {"a": 12.59, "b": 5.707, "c": 5.71, "beta": 116.33}, "sites": [["Cu", "4c", 0.1308, 0, 0.8678], ["Al", "4c", 0.1294, 0.5241, 0.3908], ["Te", "2a", 0, 0.2559, 0], ["Se", "2b", 0, 0.7636, 0.5], ["Se", "4c", 0.25, 0.2647, 0.746]], "relaxed_in": "r²SCAN", "starting_structure": "a calculated one from the Open Quantum Materials Database"}, "values": {"host_band_gap_eV": 2.09, "stable_charges": [1, -1], "transition_levels": [{"charges": "+1/-1", "above_valence_band_eV": 1.54, "below_conduction_band_eV": 0.55}], "formation_energy_with_fermi_level_at_valence_band_top_eV": {"+1": 1.19, "-1": 4.28}, "formation_energy_with_fermi_level_in_mid_gap_eV": 2.24, "growth_for_these_energies": {"favours_the_defect": "most", "chemical_potentials_from_elements_at_0_K_eV": {"F": -4.81, "Te": -0.32}, "in_equilibrium_with": ["the phases into which the crystal would decompose, in its place", "elemental Cu", "solid CuAlSe₂ from the Materials Project", "solid CuAlTe₂ from the Materials Project", "solid AlF₃ from the Materials Project", "solid Al₂TeSe₂ (structure by analogy)"]}}, "ground_state": {"method": "r²SCAN", "program": "our DFT code", "energy_above_hull_meV_per_atom": 16, "magnetic_order": "none"}, "notes_on_the_results": {"notes": ["Aligned by the mean electrostatic potential, HSE06's valence-band top lies 0.64 eV below r²SCAN's, and its conduction-band bottom 0.06 eV above r²SCAN's, whose gap is 1.39 eV with the supercell's settings. These values leave out spin–orbit coupling, which narrows the ground state's gap by 0.04 eV. Unless it is said below, a deep level stays put while those edges move, so its depth changes by that edge's shift.", "The level (+1/−1) takes more than one electron at once (negative U), and there the charge 0 lies 0.20 eV higher with its electron self-trapped (and its self-interaction taken out).", "At a charge of +1, it has 2 Al at 1.88 Å, where Te had 2 Cu at 2.55 Å and 2 Al at 2.60 Å (of which 2 Cu are now 3.83 to 3.88 Å away), and lies 1.1 Å off the site. At a charge of −1, it has 2 Al at 1.69 to 2.63 Å, where Te had 2 Cu at 2.55 Å and 2 Al at 2.60 Å (of which 2 Cu are now 3.06 to 3.30 Å away), and lies 1.0 Å off the site, and one Cu atom has moved 1.3 Å off its site.", "These energies put the crystal 16 meV per atom above its competing phases of other formulas, which is within the functional's error, so it is taken as level with them, which narrows the chemical potentials' range or fixes them.", "The following capture's numbers are only for information, and aren't settled, since one of its two states is never stable. At a charge of 0 the defect can capture a hole from the valence-band top, which frees 1.74 eV. The atoms then move, by 3.9 amu^½ Å in mass-weighted distance, and give 0.68 eV to phonons, so the emission peaks at 1.06 eV. Of that relaxation, 0.04 eV is the correction for the cell's size, mostly for the ions' polarisation beyond it. The motion and its forces are only those within the cell. By the forces that set off that motion, the phonons' mean energy is 30 meV, and so the Huang–Rhys factor is 23. That makes the band 0.34 eV wide at half its height in the cold, and 0.47 eV at 300 K. The two states' parabolas cross 0.41 eV up, which is the classical barrier to capture without light. Any error in HSE06's gap passes into these energies. This capture is at the level (+1/0), 1.74 eV above the valence-band top and 0.35 eV below the conduction-band bottom. That isn't among the levels above, since the state at a charge of 0 misses being stable by 0.20 eV where it comes nearest. In that state the electron traps itself. 27% of its orbital is on one Al, with 30% in all on three Se and 7% on one Cu, up to 4.3 Å away. The Al's bond to F, of 1.89 Å, lengthens by 0.17 Å, and its 3 bonds to Se, of 2.38 to 2.46 Å, lengthen by between 0.16 and 0.18 Å. The Al moves 0.27 Å relative to those neighbours.", "With the Fermi level at the valence-band top, the formation energy is 2.94 eV at a charge of 0. By these runs that charge is never stable."]}, "run_times": {"this_property": ["Our DFT code, r²SCAN single point (8 atoms, 48 k-points): 7 s on 4 vCPUs (Intel Xeon 6975P-C).", "Our DFT code, HSE06 single point with band energies (8 atoms, 75 k-points, bands at 2 k-points): 97 s on 16 vCPUs (AMD EPYC).", "Our DFT code, r²SCAN single point with band energies (8 atoms, 5×5×5 k-mesh, bands at 4 k-points): 20 s on 4 vCPUs (AMD EPYC).", "Our DFT code, r²SCAN DFPT Γ-point phonons, permittivity and Born charges with their ground state (8 atoms, 128 k-points, further k-points of its own for the field's response): 79 s on 16 vCPUs (AMD EPYC).", "pydefect, finite-size charge corrections, 13 runs: 2 to 3 s each on 4 vCPUs (AMD EPYC), summing to 30 s.", "Its runs, timed or not, include those on the perfect crystal, and any on an element, but not those behind its hull of competing phases."]}}